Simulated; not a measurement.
{"formula": "ZrNbO4", "space_group": "P2_1/c", "property": "magnetic moments under pressure", "method": {"name": "r²SCAN, from cells of slightly less and more volume with the shape and atoms relaxed, at 0 K", "program": "dft", "known_error": "In our tests of r²SCAN on three strongly magnetic metals, the net moment's fall with pressure was within 12% of the measured one in two of them, but three times too small in YFe₂, and in 29 crystals whose d ln m/d ln V was 1 or more, another meta-GGA found no magnetic order in half, and typically differed by a factor of two in the rest."}, "notes": ["The remaining notes are on the crystal's structure and ground state.", "Without a U, r²SCAN can turn an insulating oxide or halide with moments into a metal.", "r²SCAN can give a metal moments that are too large, or that the real one lacks, and can choose the wrong order."], "structure": {"cell": {"a": 5.784, "b": 4.821, "c": 5.814, "beta": 112.94}, "sites": [["Zr", "2a", 0, 0, 0], ["Nb", "2d", 0.5, 0, 0.5], ["O", "4e", 0.1521, 0.1938, 0.3492], ["O", "4e", 0.3557, 0.7083, 0.6515]], "relaxed_in": "r²SCAN", "starting_structure": "a calculated one from the Alexandria database"}, "values": {"log_moment_slope_with_log_volume": 0.45, "hydrostatic_bulk_modulus_GPa": 225}, "ground_state": {"method": "r²SCAN", "program": "dft", "energy_above_hull_meV_per_atom": 99, "magnetic_order": "antiferromagnetic"}, "notes_on_the_results": {"notes": ["With 2% less and more volume (steps of 0.02 in ln V), and the shape and atoms relaxed, in the same magnetic order, the pressure changes by +4.69 and −4.30 GPa, which is a bulk modulus of 225 GPa. Each 1% of volume changes a by 0.37%, b by 0.35% and c by 0.30%, and the angles too.", "The integral of the spin density's size, which is 0.17 μB per atom, changes by −0.94% when squeezed and by +0.87% when stretched, so d ln m/d ln V is 0.45.", "The remaining notes are on the crystal's structure and ground state.", "Another structure of this formula, one from the Materials Project in space group C2/c, lies 19 meV per atom below the crystal.", "Against the structure on which the magnetic orders were first compared, the lowest one's relaxation shifts atoms by up to 0.05 Å."]}, "run_times": {"this_property": ["r²SCAN relaxation in a fixed cell, 7 runs (24 atoms, 320 k-points, spin-polarised): from 79 s (2 steps) to 2.5 min (5 steps) on 16 vCPUs (AMD EPYC), summing to 12 min."]}}